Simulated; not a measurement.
{"formula": "CuAlTe2", "space_group": "I-42d", "property": "relaxed structure and ground state", "method": {"name": "LDA", "program": "dft", "in_general": "The crystal is relaxed with density functional theory in a plane-wave PAW code, using LDA, the local density approximation, with spin. DFT starts from a learned potential's guess (PET-MAD or PET-OMat) where that lies near the starting structure, and from the starting structure too where the guess goes far. A few collinear magnetic orders are tried wherever a moment survives, and the relaxation keeps the starting symmetry unless such an order lowers it. All this is at 0 K, for perfectly ordered crystals, without zero-point energy, spin–orbit coupling, a Hubbard U or long-range dispersion forces.", "caveats": ["Spin–orbit coupling, which is left out, may narrow this gap. In our tests on 257 tellurides, pooled over methods from PBE and r²SCAN to hybrids and G₀W₀, it took 0.2 eV off the gap in the median, and up to 0.6.", "Its PAW files were made for PBE, and in tests two programs' LDA formation energies typically differed by 0.01 eV per atom, and by 0.02 in oxides."]}, "values": {"volume_Å3_per_atom": 26.07, "density_g_per_cm3": 5.5, "formation_energy_eV_per_atom": -0.298, "band_gap_eV": 1.2, "least_direct_gap_eV": 1.2, "magnetic_order": "none"}, "structure": {"cell": {"a": 5.936, "c": 11.839}, "sites": [["Cu", "4a", 0, 0, 0], ["Al", "4b", 0, 0, 0.5], ["Te", "8d", 0.2362, 0.25, 0.125]], "relaxed_in": "LDA", "starting_structure": "a calculated one from the Materials Project", "before_relaxation": {"space_group": "I-42d", "cell": {"a": 6.035, "c": 12.012}, "sites": [["Cu", "4a", 0, 0, 0], ["Al", "4b", 0, 0, 0.5], ["Te", "8d", 0.2416, 0.25, 0.125]]}}, "measured": ["Measured at an unlisted temperature: a = 5.976 Å and c = 11.804 Å (Hahn et al., Zeitschrift für anorganische und allgemeine Chemie 271, 153, 1953; COD 1542203). The relaxed volume is 1.0% smaller. Only the cell is compared, since that entry's coordinates are uncertain."], "notes_on_the_results": {"notes": ["Relaxed CuAlTe₂: space group I-42d, 8 atoms in the primitive cell, 26.07 Å³ per atom, 5.50 g/cm³", "Neighbours: Cu has 4 Te at 2.52 Å [CuTe₄ tetrahedron]. Al has 4 Te at 2.62 Å [AlTe₄ tetrahedron]. Te has 2 Cu at 2.52 Å and 2 Al at 2.62 Å.", "Formation energy: −0.298 eV per atom, from fcc Cu (space group Fm-3m), fcc Al (space group Fm-3m) and trigonal Te (space group P3_121).", "Magnetism: no moments survive from a start with parallel spins.", "Band gap (LDA): 1.20 eV, direct, at Γ. Spin–orbit coupling, which is left out, may narrow this gap. In our tests on 257 tellurides, pooled over methods from PBE and r²SCAN to hybrids and G₀W₀, it took 0.2 eV off the gap in the median, and up to 0.6."]}, "run_times": {"this_calculation": ["LDA single point, 2 runs (8 atoms): 10 s (75 k-points, spin-polarised) and 13 s (200 k-points) on 4 vCPUs (AMD EPYC).", "LDA relaxation (8 atoms, 75 k-points, 5 steps): 10 s on 4 vCPUs (AMD EPYC).", "LDA single point with band energies, 2 runs (8 atoms, 75 k-points): 8 s (bands at 27 k-points) and 12 s (bands at 49 k-points) on 4 vCPUs (AMD EPYC).", "Together these used 3.5 vCPU-minutes."]}}